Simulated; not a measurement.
{"formula": "Ag3(AsO4)2", "space_group": "P1", "property": "a calculation that gave no result", "of": {"calculation": "a fit to the energies of spin orders", "settings": {"transition": "Curie"}}, "method": {"name": "a fit to the energies of spin orders, for the crystal as relaxed in r²SCAN", "program": "The DFT code for the ground state"}, "notes": ["The remaining notes are on the crystal's structure and ground state.", "r²SCAN can choose the wrong magnetic order, or give one to a crystal that really has none."], "caution": "Some of these results are doubtful; see the notes after them.", "structure": {"cell": {"a": 5.747, "b": 5.919, "c": 5.991, "alpha": 93.48, "beta": 92.66, "gamma": 94.04}, "sites": [["Ag", "1a", 0, 0, 0], ["Ag", "1a", 0.2471, 0.498, 0.8554], ["Ag", "1a", 0.5368, 0.3061, 0.3469], ["As", "1a", 0.0194, 0.4906, 0.3498], ["As", "1a", 0.4885, 0.9954, 0.8379], ["O", "1a", 0.1635, 0.6516, 0.1699], ["O", "1a", 0.2289, 0.3699, 0.512], ["O", "1a", 0.2395, 0.8348, 0.739], ["O", "1a", 0.3398, 0.1864, 0.0182], ["O", "1a", 0.6438, 0.1478, 0.6695], ["O", "1a", 0.6567, 0.8373, 0.9934], ["O", "1a", 0.8155, 0.6024, 0.4977], ["O", "1a", 0.8583, 0.2631, 0.2013]], "relaxed_in": "r²SCAN", "starting_structure": "a calculated one from the Alexandria database"}, "ground_state": {"method": "r²SCAN", "program": "dft", "energy_above_hull_meV_per_atom": 115, "magnetic_order": "ferrimagnetic"}, "notes_on_the_results": {"notes": ["Those differ slightly, which adds to the error of any difference between the runs, and can by itself fail a check.", "The calculation in r²SCAN gave no ordering temperature. The couplings were to be fitted to the energies of collinear orders. 13 runs were made, in cells of up to 26 atoms, of which 8 are left out, for moments that changed their sizes or directions. The k-meshes have 48 to 90 points. That leaves too few to fix the couplings, so there are no values. Spins that turn over or change size with their order don't follow a Heisenberg model.", "The remaining notes are on the crystal's structure and ground state.", "The crystal's relaxation moved far from the starting structure.", "The crystal's relaxation began in space group R3 with 13 atoms in the primitive cell, and didn't keep that symmetry.", "Another structure of this formula, one built by analogy with a form of Cu₃As₂O₈, in space group P2_1/c, lies 75 meV per atom below the crystal.", "Against the structure on which the magnetic orders were first compared, the lowest one's relaxation strains the crystal by up to 6.6% and shifts atoms by up to 0.53 Å.", "Without a U, the gap in r²SCAN of a compound with moments on an open d shell can be several times too narrow."]}, "run_times": {"this_calculation": ["r²SCAN single point, 10 runs (spin-polarised): from 10 s (13 atoms, 90 k-points) to 50 s (26 atoms, 48 k-points) on 16 vCPUs, summing to 6.3 min.", "r²SCAN single point, 3 runs (spin-polarised): from 67 s (13 atoms, 90 k-points) to 2.4 min (26 atoms, 48 k-points) on 16 vCPUs (Intel Xeon), summing to 5.8 min.", "Together these used 3.2 vCPU-hours."]}}